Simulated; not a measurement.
{"formula": "CdTe", "space_group": "F-43m", "property": "point defect", "of": {"defect": "interstitial Cd"}, "method": {"name": "r²SCAN+rVV10 supercell at one k-point, searched from several starting structures in PBEsol, corrected for its size, and set against HSE06's band edges, with the energies of the states that are stable or nearly so from a larger supercell of 128 atoms", "program": "VASP 6.6.1, with our DFT code for the band edges and the permittivity, and pydefect 0.10.1 for the correction", "known_error": "This sort of defect wasn't checked systematically, but donors' levels deeper than 0.1 eV were 0.4 eV from measured ones on average, and anion vacancies' 0.6 eV; formation energies were 0.5 eV off for Schottky and Frenkel pairs, nearly all in halides, and a like calculation of neutral oxygen vacancies was 0.8 eV off; those tests had no larger supercell."}, "notes": ["Charges from +2 to 0 were calculated, in a supercell of 54 atoms whose images lie 13.8 Å apart. There, at one mean-value k-point, away from Γ, VASP relaxed eight defect structures with PBEsol, and then, with r²SCAN+rVV10, the best at each charge that the defect held. A relaxation stops, often at its first step in the second functional, once it is predicted to gain under 4 meV more in the first or 8 meV in the second, and that gain is counted. One that runs out of steps may have up to 50 meV left. The size correction (after Kumagai and Oba) uses a static permittivity of 10.5.", "The remaining notes are on the crystal's structure and ground state.", "Without spin–orbit coupling, a narrow gap in r²SCAN+rVV10 of a compound of Sb, Te, Hg or Tl can be too wide as well as too narrow.", "With spin–orbit coupling a gap in r²SCAN+rVV10 is usually too narrow, so it needn't be nearer the real one than the gap without."], "caution": "Some of these results are doubtful; see the notes after them.", "structure": {"cell": {"a": 6.52}, "sites": [["Cd", "4a", 0, 0, 0], ["Te", "4c", 0.25, 0.25, 0.25]], "relaxed_in": "r²SCAN+rVV10", "starting_structure": "a measured one from the Crystallography Open Database"}, "values": {"host_band_gap_eV": 1.57, "stable_charges": [2, 1, 0], "further_charges_may_be_stable": true, "transition_levels": [{"charges": "+2/+1", "above_valence_band_eV": 1.19, "below_conduction_band_eV": 0.38}, {"charges": "+1/0", "above_valence_band_eV": 1.3, "below_conduction_band_eV": 0.27}], "formation_energy_with_fermi_level_at_valence_band_top_eV": {"+2": -0.53, "+1": 0.66, "0": 1.96}, "formation_energy_with_fermi_level_in_mid_gap_eV": 1.04, "growth_for_these_energies": {"favours_the_defect": "most", "chemical_potentials_from_elements_at_0_K_eV": {"Cd": 0.0}, "in_equilibrium_with": ["elemental Cd"]}, "opposite_growth": {"chemical_potentials_from_elements_at_0_K_eV": {"Cd": -1.03}, "in_equilibrium_with": ["elemental Te"], "adds_to_formation_energy_eV": 1.03}, "unpaired_electrons": {"+2": 0, "+1": 1, "0": 0}, "capture_of_a_carrier": {"charge_before": 1, "captures": "hole", "zero_phonon_line_eV": 1.19, "relaxation_energy_eV": 0.56, "mean_phonon_energy_meV": null, "huang_rhys_factor": null, "classical_barrier_to_nonradiative_capture_eV": null, "emission_peak_if_radiative_eV": 0.63, "emission_width_at_300_K_eV": 0.4}}, "ground_state": {"method": "r²SCAN+rVV10", "program": "our DFT code", "energy_above_hull_meV_per_atom": 0, "magnetic_order": "none"}, "notes_on_the_results": {"notes": ["Aligned by the mean electrostatic potential, HSE06's valence-band top lies 0.22 eV below r²SCAN+rVV10's, and its conduction-band bottom 0.19 eV above r²SCAN+rVV10's, whose gap is 1.17 eV with the supercell's settings. These values leave out spin–orbit coupling, which narrows the ground state's gap by 0.26 eV. Unless it is said below, a deep level stays put while those edges move, so its depth changes by that edge's shift.", "With r²SCAN+rVV10, VASP also relaxed the states that are stable or nearly so in a larger supercell, of 128 atoms whose images lie 18.4 Å apart, and corrected them likewise. That changed their energies by −0.04 eV at +2, −0.02 eV at +1 and −0.04 eV at 0. The results include those changes, while the structures, the relaxation that follows a capture and any other state's energy are the first cell's. Counting from the valence-band top, the first cell alone gave (+2/+1) at 1.17 eV; (+1/0) at 1.32 eV.", "At a charge of +2, it has 4 Te at 2.86 Å and 6 Cd at 3.36 to 3.41 Å. At a charge of +1, with one unpaired electron and 41% of the atoms' spin on one Cd, it has 4 Cd at 2.97 Å and 6 Te at 3.21 to 3.37 Å. At a charge of 0, it has 4 Cd at 2.88 to 2.92 Å and 6 Te at 3.25 to 3.44 Å.", "At a charge of +1 the defect can capture a hole from the valence-band top, which frees 1.19 eV. The atoms then rearrange, by 30.7 amu^½ Å in mass-weighted distance, and give 0.56 eV to phonons, so the emission peaks at 0.63 eV. Of that relaxation, 0.12 eV is the correction for the cell's size, mostly for the ions' polarisation beyond it. The motion and its forces are only those within the cell. An atom moves by 1.5 Å or more, so that distance is too long if a like site lies nearer. By the forces that set off that motion, the phonons' mean energy is 8 meV, and so the Huang–Rhys factor is 69. That makes the band 0.16 eV wide at half its height in the cold, and 0.40 eV at 300 K. The two states' parabolas cross 0.17 eV up, which is the classical barrier to capture without light. Any error in HSE06's gap passes into these energies. One pair of parabolas doesn't describe so long a move, so the phonons' energy, the Huang–Rhys factor and the barrier can't be trusted. In our tests in GaN, this method's emission peaks were 0.15 to 0.9 eV too low.", "No run was made at a negative charge, since the search stops where PBEsol shows no level of the defect's own for more electrons, so such a state isn't ruled out.", "With the Fermi level less than 0.27 eV above the valence-band top its energy is below zero, so it would form until it had pushed the Fermi level back.", "The charge +1 is stable by only 0.06 eV, which is within this method's error, so it may not be stable at all. Each charge's spin was chosen in PBEsol, at a k-point that splits degenerate levels, so a higher one may be the true one. Only the nearest neighbours are listed, so longer bonds may be left out."]}, "run_times": {"this_property": ["Our DFT code, r²SCAN single point, 2 runs (2 atoms): 2 s (5×5×5 k-mesh) and 3 s (8×8×8 k-mesh) on 4 vCPUs (Intel Xeon 6975P-C).", "Our DFT code, r²SCAN single point with band energies, 3 runs (2 atoms): from 3 s (7×7×7 k-mesh, bands at 4 k-points) to 5 s (5×5×5 k-mesh, bands at 2 k-points) on 4 vCPUs, summing to 12 s.", "Our DFT code, HSE06 single point (2 atoms, 6×6×6 k-mesh): 4 s on 16 vCPUs (AMD EPYC).", "Our DFT code, r²SCAN DFPT Γ-point phonons, permittivity and Born charges with their ground state (2 atoms, 7×7×7 k-mesh, 10×10×10 k-mesh for the density and further k-points of its own for the field's response): 36 s on 4 vCPUs (AMD EPYC).", "pydefect, finite-size charge corrections, 11 runs: 2 s each on 4 vCPUs, summing to 22 s.", "Its runs, timed or not, include those on the perfect crystal, and any on an element, but not those behind its hull of competing phases."]}}